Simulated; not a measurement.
{"formula": "MgZnTe2", "space_group": "P3m1", "property": "phonon spectrum", "method": {"name": "harmonic phonons by finite displacements in r²SCAN+rVV10", "program": "The DFT code for the forces and phonopy 4.13 for the interpolation, with our own scripts for the force constants and sums", "known_error": "In our tests of r²SCAN on insulators without moments, the highest optical frequency at Γ, without any longitudinal shift, was typically 1.3% from the measured one (91 crystals) and the entropy at 298 K 1.2% (62), with nine in ten within about 6 and 4%, but one soft polar mode was 30% too low."}, "notes": ["The force constants are from frozen waves at 8 distinct wavevectors, on a superlattice that is at least 14 Å across.", "The LO–TO splitting is from Born charges and ε∞ found by perturbation theory with r²SCAN.", "The optical frequencies at Γ are without the shift of the longitudinal modes.", "The sums over the modes are given whether or not the crystal survives to each temperature, and leave out anharmonicity and thermal expansion.", "An instability between the calculated wavevectors could be missed, as could a weak one to a uniform strain.", "The Debye temperature is that of a Debye spectrum with the same mean frequency, and can lie far from the usual one, which rests on the sound waves.", "The dispersion's lines are in the reciprocal axes of the conventional cell, and run from Γ up to the wave that doubles the primitive cell. A point with * is interpolated, which is least sure for the lowest branches, and can make a real mode imaginary. At ζ = 0 the longitudinal modes have their shift for that direction.", "The values leave out spin–orbit coupling.", "The remaining notes are on the crystal's structure and ground state.", "The gap in r²SCAN+rVV10 is typically 20 to 30% too narrow, by our tests.", "With spin–orbit coupling a gap in r²SCAN+rVV10 is usually too narrow, so it needn't be nearer the real one than the gap without."], "caution": "The crystal's structure or ground state is in some doubt; see the notes after the results.", "structure": {"cell": {"a": 4.411, "c": 7.3}, "sites": [["Mg", "1a", 0, 0, 0], ["Zn", "1b", "1/3", "2/3", 0.4986], ["Te", "1a", 0, 0, 0.3829], ["Te", "1b", "1/3", "2/3", 0.8605]], "relaxed_in": "r²SCAN+rVV10", "starting_structure": "a calculated one from the Alexandria database"}, "values": {"has_imaginary_modes": false, "highest_frequency_cm-1": 295, "optical_frequencies_at_gamma_cm-1": [39, 39, 131, 158, 158, 174, 259, 259, 268], "highest_longitudinal_frequency_at_gamma_cm-1": 295, "frequencies_at_zone_boundary_cm-1": {"A": [28, 28, 36, 36, 80, 100, 158, 158, 192, 259, 259, 294], "M": [39, 54, 60, 76, 112, 127, 154, 160, 170, 255, 258, 281], "L": [46, 48, 53, 56, 127, 129, 154, 157, 175, 256, 257, 290]}, "dispersion_cm-1": {"(ζ, 0, 0)": {"ζ = 0": [0, 0, 0, 39, 39, 131, 158, 173, 174, 259, 268, 280], "ζ = 1/8*": [18, 19, 41, 43, 56, 127, 157, 172, 174, 259, 264, 281], "ζ = 1/4": [32, 37, 51, 72, 78, 122, 155, 167, 175, 257, 258, 283], "ζ = 3/8*": [38, 52, 54, 78, 101, 125, 154, 163, 172, 255, 258, 282], "ζ = 1/2": [39, 54, 60, 76, 112, 127, 154, 160, 170, 255, 258, 281]}, "(ζ, ζ, 0)": {"ζ = 0": [0, 0, 0, 39, 39, 131, 158, 173, 174, 259, 268, 280], "ζ = 1/6*": [41, 46, 59, 74, 81, 122, 156, 166, 171, 255, 261, 279], "ζ = 1/4": [57, 62, 70, 77, 102, 122, 155, 161, 168, 253, 262, 273], "ζ = 1/3*": [64, 67, 75, 76, 113, 116, 154, 160, 167, 253, 263, 268], "ζ = 1/2": [39, 54, 60, 76, 112, 127, 154, 160, 170, 255, 258, 281]}, "(0, 0, ζ)": {"ζ = 0": [0, 0, 0, 39, 39, 131, 158, 158, 188, 259, 259, 295], "ζ = 1/8*": [9, 9, 24, 39, 39, 128, 158, 158, 188, 259, 259, 295], "ζ = 1/4*": [18, 18, 39, 39, 47, 120, 158, 158, 190, 259, 259, 294], "ζ = 3/8*": [25, 25, 37, 37, 68, 109, 158, 158, 191, 259, 259, 294], "ζ = 1/2": [28, 28, 36, 36, 80, 100, 158, 158, 192, 259, 259, 294]}}, "density_of_states": {"bin_width_cm-1": 20, "percent_of_modes": [0, 4, 19, 12, 2, 7, 7, 10, 14, 1, 0, 0, 12, 8, 6]}, "mean_frequency_cm-1": 144, "mean_frequency_by_element_cm-1": {"Mg": 240, "Zn": 129, "Te": 103}, "debye_temperature_of_the_mean_frequency_K": 276, "widest_gap_cm-1": 61, "branch_groups": [{"branches": 6, "range_cm-1": [0, 131], "kinetic_energy_percent": {"Te": 76, "Zn": 18}}, {"branches": 3, "range_cm-1": [153, 192], "kinetic_energy_percent": {"Zn": 64, "Te": 36}}, {"branches": 3, "range_cm-1": [253, 295], "kinetic_energy_percent": {"Mg": 87, "Te": 12}}], "zero_point_energy_meV_per_atom": 26.7, "vibrational_free_energy_meV_per_atom": {"50 K": 25, "100 K": 19, "200 K": -6, "298 K": -41, "600 K": -195, "1000 K": -458}, "vibrational_entropy_J_per_K_mol_atoms": {"50 K": 6.9, "100 K": 16.5, "200 K": 30.5, "298 K": 39.7, "600 K": 56.6, "1000 K": 69.3}, "isochoric_heat_capacity_J_per_K_mol_atoms": {"50 K": 10.2, "100 K": 17.4, "200 K": 22.3, "298 K": 23.7, "600 K": 24.6, "1000 K": 24.8}, "isochoric_specific_heat_at_298_K_J_per_g_K": 0.275, "mean_on_site_force_constant_N_per_m": {"Mg": 89, "Zn": 74, "Te": 107}, "rms_displacement_along_one_axis_at_298_K_Å": {"Mg": 0.137, "Zn": 0.133, "Te": 0.119}, "rms_displacement_along_one_axis_at_0_K_Å": {"Mg": 0.062, "Zn": 0.052, "Te": 0.042}, "rms_displacement_by_axis_at_298_K_Å": {"Mg": {"c": 0.131, "perpendicular to c": 0.14}, "Zn": {"c": 0.134, "perpendicular to c": 0.132}, "Te": {"c": 0.115, "perpendicular to c": 0.121}}}, "ground_state": {"method": "r²SCAN+rVV10", "program": "dft", "energy_above_hull_meV_per_atom": 27, "magnetic_order": "none"}, "notes_on_the_results": {"notes": ["The zone's boundary is listed only where a wave doubles the cell. The softest mode there has 69% of its kinetic energy on Te and 28% on Zn, and moves the atoms mostly perpendicular to c.", "The remaining notes are on the crystal's structure and ground state.", "Another structure of this formula, one from Alexandria in space group I-42d, lies 11 meV per atom below the crystal."]}, "run_times": {"this_property": ["r²SCAN+rVV10 single point, 9 runs (4 atoms, 288 k-points): 14 to 28 s each on 4 vCPUs (AMD EPYC), summing to 3.7 min.", "r²SCAN+rVV10 single point, 48 runs: from 11 s (8 atoms, 144 k-points) to 27 s (16 atoms, 72 k-points) on 16 vCPUs (AMD EPYC), summing to 14 min.", "r²SCAN DFPT permittivity and Born charges with their ground state (4 atoms, 144 k-points, 405-point k-mesh for the density and further k-points of its own for the field's response): 51 s on 4 vCPUs (AMD EPYC).", "phonopy, phonon spectrum and thermal properties from given force constants (4 atoms): 2 s on 4 vCPUs (AMD EPYC).", "phonopy, phonon density of states from given force constants (4 atoms): 2 s on 4 vCPUs (AMD EPYC).", "phonopy, phonon dispersion from given force constants (4 atoms): 2 s on 4 vCPUs (AMD EPYC).", "Together these used 4.1 vCPU-hours."]}}